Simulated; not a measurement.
{"formula": "Pd2PtI6", "space_group": "C2/m", "property": "Bader charges", "method": {"name": "r²SCAN+rVV10, with Bader's analysis of the density", "program": "our DFT code", "known_error": "In our tests on over 100 crystals, our DFT code's and VASP's mean charges of an element differed by 0.01 e in the median, and by about 0.3 e at most, in perchlorates, where our DFT code's match a calculation with all the electrons."}, "notes": ["Sites are numbered by element in the order of the structure's list, and are given only where an element's atoms differ by 0.05 e or more.", "A Bader charge is not an oxidation state: in a salt it's usually smaller, and in an alloy it also counts how the atoms share the space.", "Our own script averages the atoms' charges, and gives any maximum of the density on a bond between two like atoms of a non-metal or metalloid to those atoms.", "The values leave out spin–orbit coupling."], "caution": "The crystal's structure or ground state is in some doubt; see the notes after the results.", "values": {"mean_charges_e": {"Pd": 0.15, "Pt": -0.01, "I": -0.05}, "charges_of_unlike_sites_e": {"I1": -0.09, "I2": -0.03}, "mean_basin_volumes_Å3": {"Pd": 19.9, "Pt": 25.0, "I": 37.4}}, "structure": {"cell": {"a": 16.398, "b": 7.893, "c": 4.572, "beta": 100.34}, "sites": [["Pd", "4e", 0.25, 0.25, 0], ["Pt", "2a", 0, 0, 0], ["I", "4i", 0.2479, 0, 0.3808], ["I", "8j", 0.0882, 0.2437, 0.8253]], "relaxed_in": "r²SCAN+rVV10", "starting_structure": "a calculated one from the Alexandria database"}, "ground_state": {"method": "r²SCAN+rVV10", "program": "our DFT code", "energy_above_hull_meV_per_atom": 49, "magnetic_order": "none"}, "notes_on_the_results": {"notes": ["The remaining notes are on the crystal's structure and ground state.", "The crystal's relaxation moved far from the starting structure.", "In r²SCAN+rVV10, a gap as narrow as this crystal's is often half the real one, or less."]}, "run_times": {"this_property": ["Our DFT code, r²SCAN+rVV10 single point with Bader charges (9 atoms, 135 k-points): 59 s on 4 vCPUs (Intel Xeon)."]}}